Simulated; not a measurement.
{"material": "MoNi₄ on InGaAs₂(110)", "family": "metallic compounds on III–V and II–VI semiconductors", "design": {"semiconductor": "InGaAs2", "face": "(110)", "contact": "MoNi4"}, "name": "MoNi₄ on InGaAs₂(110)", "semiconductor": "InGaAs2", "semiconductor_face": "(110)", "contact": "MoNi4", "contact_structure": "relaxed from COD 1523776", "contact_space_group": "I4/m", "spin": "none, so any magnetic order is left out", "terminating_element": null, "segregated_element": null, "method": "Periodic cells of alternating semiconductor and contact, each with two interfaces and its own orientation of the contact, which takes the strain. The learned potential PET-MAD chose each cell's endings and arrangement. Our DFT code then relaxed all but the semiconductor's middle in r²SCAN (PAW, 480 eV). A barrier joins r²SCAN's Fermi level to the bulk's HSE06 band edges through the electrostatic potential in that middle, with spin–orbit coupling in the valence edge. It and the interface energy are means of the cell's two interfaces. The interface energy is against the bulk semiconductor and the strained contact, whose strain energy is the learned potential's, at the chemical potentials given, which are in the middle of any range that is left free, and against the pure element for any added atoms. That with no reservoir has each cell at the potentials that favour it least, of those that the two crystals allow with the difference between the two mixed elements held as given. A relaxation has settled once its forces are under 0.12 eV/Å and the next step promises under 0.03 eV, or once they are under 0.35 eV/Å and two steps have gained under 0.03 eV.", "check_against_measurements": {"summary": "This method failed its comparison with measurements on such contacts. Against 47 published barriers of cleanly laid contacts on III–V crystals, nearly all pure metals and two on an antimony-covered face, it was 0.30 eV off (root mean square), and 0.19 eV too low on average. The difference between two contacts on one crystal was 0.22 eV off, which is worse than the 0.17 eV of predicting none, though the difference between two semiconductors under one metal did beat that. These compounds, the ordered alloys and interface energies are unchecked. So these values are this method's, and aren't known to be a real contact's.", "properties": {}}, "notes": ["arsenic's chemical potential is against its layers as r²SCAN relaxed them, which lie much further apart than in grey arsenic", "every interface is clean and at 0 K; the search lets the outer 3 to 4 Å of each crystal mix, which for a reactive metal can take up most or all of the contact, as that may be only 11 Å thick", "the search is short and can miss the lowest arrangement, and the barriers have no image lowering or band bending", "the k-mesh is shifted to leave out the zone's centre, so states at a band's very edge aren't sampled; a negative barrier means that the Fermi level lies in the band, and its size is rough", "VASP supplied the band edges' small steps from the k-mesh to the true extrema, and the spin–orbit shift", "the two mixed elements' chemical potentials differ as the energies of formation of InAs and GaAs do, or as nearly as the contact allows", "InGaAs₂ is an ordered crystal, which stands for the alloy with equal parts"], "caution": "Some of these results are doubtful; see the notes after them.", "electron_barrier_eV": -0.08, "hole_barrier_eV": 0.6, "hse06_band_gap_eV": 0.52, "interface_energy_J_per_m2": 0.77, "interface_energy_with_no_reservoir_J_per_m2": 0.82, "values_are": "means over the cells", "cells_without_a_result": 0, "barrier_standard_error_eV": 0.08, "barrier_standard_error_is": "from the 0.14 eV by which such a contact's cells usually scatter", "chemical_potentials_against_the_elements_eV": {"In": -0.36, "Ga": -0.49, "As": -0.36, "Mo": -0.09, "Ni": -0.02}, "cells": [{"contact_face": "(110)", "contact_strains_percent": [3.6, -4.0], "area_angstrom2": 98.4, "formula": "As53Ga29In24Mo21Ni112", "electron_barrier_eV": -0.02, "hole_barrier_eV": 0.53, "interface_energy_J_per_m2": 0.67, "k_mesh": [4, 2, 1], "largest_force_eV_per_angstrom": 0.054, "relaxation_settled": true, "thickest_mixed_layer_angstrom": 0.1, "contact_atoms": 133, "contact_atoms_over_3.6_angstrom_from_the_semiconductors": 81, "structure_from_the_learned_potential": {"lattice_angstrom": [[-8.308, 0.0, 0.0], [-4.154, -11.84, 0.0], [1.88, 5.906, 41.597]], "species": ["Mo", "Mo", "Mo", "Mo", "Mo", "Mo", "Mo", "Ni", "Ni", "Ni", "Ni", "Ni", "Ni", "Ni", "Ni", "Ni", "Ni", "Ni", "Ni", "Ni", "Ni", "Ni", "Ni", "Ni", "Ni", "Ni", "Ni", "Ni", "Ni", "Ni", "Ni", "Ni", "Ni", "Ni", "As", "Ni", "As", "As", "As", "As", "Ga", "Ga", "Ga", "Ga", "In", "In", "As", "As", "In", "In", "As", "As", "Ga", "Ga", "As", "Ga", "Ga", "As", "As", "As", "As", "In", "As", "In", "As", "In", "As", "In", "Ga", "As", "Ga", "As", "Ga", "As", "Ga", "As", "As", "In", "As", "In", "As", "In", "As", "In", "Ga", "As", "Ga", "As", "Ga", "As", "Ga", "As", "As", "In", "As", "In", "As", "In", "As", "In", "Ga", "As", "Ga", "As", "Ga", "As", "Ga", "As", "As", "As", "As", "As", "In", "In", "In", "In", "Ga", "Ga", "Ga", "Ga", "As", "As", "As", "As", "As", "As", "As", "As", "In", "In", "In", "In", "Ga", "Ga", "Ga", "Ga", "As", "As", "As", "Ga", "As", "Ni", "Ni", "Ni", "Ni", "Ni", "Ni", "Ni", "Ni", "Ni", "Ni", "Ni", "Ni", "Ni", "Ni", "Ni", "Ni", "Ni", "Ni", "Ni", "Ni", "Ni", "Ni", "Ni", "Ni", "Ni", "Ni", "Ni", "Ni", "Mo", "Mo", "Mo", "Mo", "Mo", "Mo", "Mo", "Ni", "Ni", "Ni", "Ni", "Ni", "Ni", "Ni", "Ni", "Ni", "Ni", "Ni", "Ni", "Ni", "Ni", "Ni", "Ni", "Ni", "Ni", "Ni", "Ni", "Ni", "Ni", "Ni", "Ni", "Ni", "Ni", "Ni", "Ni", "Mo", "Mo", "Mo", "Mo", "Mo", "Mo", "Mo", "Ni", "Ni", "Ni", "Ni", "Ni", "Ni", "Ni", "Ni", "Ni", "Ni", "Ni", "Ni", "Ni", "Ni", "Ni", "Ni", "Ni", "Ni", "Ni", "Ni", "Ni", "Ni", "Ni", "Ni", "Ni", "Ni", "Ni", "Ni"], "cartesian_positions_angstrom": [[-9.245, -3.642, -15.766], [-9.277, -7.016, -15.745], [-0.962, -0.242, -15.741], [-9.252, -10.414, -15.742], [-5.133, -1.909, -15.739], [-5.1, -5.332, -15.731], [-5.108, -8.71, -15.733], [-7.554, -5.337, -14.969], [-3.457, -3.605, -14.958], [-11.752, -10.396, -14.947], [-3.438, -0.27, -14.936], [-7.607, -8.663, -14.89], [-3.446, -7.059, -14.892], [-7.611, -1.91, -14.865], [-1.805, -1.988, -14.209], [-10.14, -5.289, -14.173], [-10.104, -8.786, -14.153], [-5.946, -3.62, -14.155], [-5.974, -10.384, -14.145], [-5.884, -7.04, -14.132], [-5.938, -0.171, -14.067], [-4.288, -1.923, -13.333], [-8.384, -6.832, -13.293], [-8.285, -10.451, -13.288], [-4.127, -5.275, -13.3], [-8.375, -3.806, -13.286], [-4.265, -8.836, -13.217], [-8.32, -0.051, -13.205], [-6.554, -5.33, -12.553], [-2.602, -7.14, -12.548], [-2.552, -0.362, -12.544], [-6.746, -1.934, -12.452], [-6.765, -8.53, -12.355], [-2.665, -3.422, -12.254], [-0.804, -1.966, -12.157], [-10.731, -10.291, -12.124], [-9.089, -8.684, -12.087], [-5.095, -3.608, -11.898], [-9.744, -5.292, -11.865], [-5.472, -10.358, -11.814], [-4.91, -6.957, -11.779], [-4.888, -0.276, -11.699], [-7.59, -6.449, -10.884], [-7.486, -0.091, -10.82], [-2.241, -2.984, -9.651], [-10.583, -9.173, -9.644], [-4.104, -7.286, -9.412], [-4.117, -1.126, -9.388], [-6.096, -2.851, -9.326], [-6.153, -8.931, -9.337], [-8.332, -1.468, -9.052], [-8.397, -7.579, -8.957], [-4.132, -5.935, -7.289], [-4.166, 0.031, -7.236], [-2.1, -4.487, -7.405], [-8.344, -5.878, -7.211], [-8.277, 0.032, -7.143], [-6.213, -4.579, -7.34], [-10.392, -10.45, -7.31], [-6.202, -10.513, -7.266], [-8.308, -7.283, -5.193], [-10.385, -8.88, -5.193], [-4.154, -7.283, -5.193], [-6.231, -8.88, -5.193], [-4.154, -1.363, -5.193], [-6.231, -2.96, -5.193], [-8.308, -1.363, -5.193], [-2.077, -2.96, -5.193], [-8.308, -5.92, -3.116], [-10.385, -10.478, -3.116], [-4.154, -5.92, -3.116], [-6.231, -10.478, -3.116], [-4.154, 0.0, -3.116], [-6.231, -4.557, -3.116], [-8.308, 0.0, -3.116], [-2.077, -4.557, -3.116], [-8.308, -7.283, -1.038], [-10.385, -8.88, -1.038], [-4.154, -7.283, -1.038], [-6.231, -8.88, -1.038], [-4.154, -1.363, -1.038], [-6.231, -2.96, -1.038], [-8.308, -1.363, -1.038], [-2.077, -2.96, -1.038], [-8.308, -5.92, 1.038], [-10.385, -10.478, 1.038], [-4.154, -5.92, 1.038], [-6.231, -10.478, 1.038], [-4.154, 0.0, 1.038], [-6.231, -4.557, 1.038], [-8.308, 0.0, 1.038], [-2.077, -4.557, 1.038], [-8.308, -7.283, 3.116], [-10.385, -8.88, 3.116], [-4.154, -7.283, 3.116], [-6.231, -8.88, 3.116], [-4.154, -1.363, 3.116], [-6.231, -2.96, 3.116], [-8.308, -1.363, 3.116], [-2.077, -2.96, 3.116], [-8.308, -5.92, 5.193], [-10.385, -10.478, 5.193], [-4.154, -5.92, 5.193], [-6.231, -10.478, 5.193], [-4.154, 0.0, 5.193], [-6.231, -4.557, 5.193], [-8.308, 0.0, 5.193], [-2.077, -4.557, 5.193], [-4.166, -7.392, 7.158], [-8.306, -1.345, 7.231], [-8.306, -7.317, 7.256], [-4.163, -1.344, 7.292], [-6.23, -2.947, 7.279], [-2.086, -2.943, 7.28], [-6.263, -8.955, 7.325], [-10.367, -8.939, 7.336], [-4.174, -5.978, 9.114], [-8.285, -5.909, 9.267], [-8.283, -0.006, 9.294], [-4.197, -0.036, 9.4], [-2.115, -4.647, 9.292], [-6.2, -4.582, 9.342], [-6.256, -10.546, 9.468], [-10.38, -10.437, 9.538], [-8.258, -1.749, 11.005], [-4.124, -7.399, 11.122], [-8.322, -7.062, 11.414], [-4.245, -1.436, 11.475], [-2.212, -3.099, 11.382], [-6.347, -8.796, 11.436], [-6.063, -3.338, 11.687], [-10.192, -8.898, 11.753], [-0.812, -0.625, 12.911], [-5.042, -6.087, 12.912], [-7.634, -6.199, 13.736], [-3.448, -1.052, 13.822], [-2.935, -4.458, 13.861], [-11.193, -11.199, 13.92], [-7.445, -9.546, 13.951], [-3.391, -7.91, 14.048], [-7.565, -2.781, 14.121], [-5.916, -4.384, 14.168], [-9.853, -9.399, 14.327], [-1.589, -2.654, 14.413], [-5.788, -7.88, 14.5], [-5.941, -11.251, 14.562], [-5.778, -1.198, 14.581], [-9.952, -6.262, 14.592], [-4.189, -6.024, 15.248], [-4.107, -2.907, 15.258], [-8.368, -4.533, 15.338], [-8.299, -0.95, 15.344], [-4.162, -9.711, 15.329], [-8.379, -11.222, 15.347], [-8.262, -7.849, 15.368], [-6.577, -6.112, 16.096], [-2.472, -1.125, 16.163], [-2.392, -4.474, 16.176], [-6.561, -2.868, 16.19], [-6.576, -9.557, 16.186], [-10.694, -11.221, 16.201], [-10.717, -7.905, 16.21], [-4.912, -7.846, 16.885], [-9.068, -2.762, 16.931], [-4.92, -1.146, 16.929], [-4.92, -4.493, 16.971], [-9.074, -9.536, 16.978], [-9.084, -6.2, 16.969], [-4.966, -11.268, 16.999], [-7.39, -7.843, 17.765], [-3.252, -6.183, 17.759], [-3.257, -2.801, 17.763], [-7.418, -4.507, 17.773], [-7.422, -11.264, 17.767], [-11.582, -9.563, 17.779], [-7.398, -1.107, 17.779], [-5.73, -2.803, 18.585], [-1.582, -1.12, 18.584], [-9.878, -11.256, 18.574], [-5.721, -6.185, 18.568], [-9.879, -4.48, 18.566], [-5.733, -9.542, 18.568], [-9.884, -7.874, 18.604], [-8.236, -2.797, 19.396], [-4.087, -1.108, 19.398], [-4.09, -11.262, 19.402], [-8.243, -6.182, 19.407], [-4.084, -4.494, 19.398], [-8.232, -9.556, 19.395], [-4.085, -7.865, 19.394], [-6.559, -4.494, 20.181], [-2.41, -2.802, 20.182], [-6.561, -1.107, 20.183], [-6.562, -7.868, 20.186], [-2.408, -6.176, 20.179], [-6.561, -11.252, 20.175], [-10.717, -9.568, 20.186], [-9.071, -4.486, 20.998], [-4.916, -2.801, 20.999], [-0.766, -1.11, 21.001], [-9.073, -7.875, 21.004], [-4.917, -6.181, 21.002], [-9.07, -11.254, 21.001], [-4.917, -9.563, 20.995], [-7.397, -6.18, 21.813], [-3.243, -4.49, 21.811], [-7.397, -2.802, 21.813], [-7.397, -9.566, 21.814], [-3.243, -7.873, 21.812], [-3.242, -1.106, 21.813], [-11.551, -11.259, 21.811], [-5.722, -4.486, 22.63], [-1.569, -2.8, 22.628], [-5.719, -1.112, 22.624], [-5.722, -7.875, 22.622], [-9.877, -6.18, 22.624], [-5.724, -11.255, 22.627], [-9.878, -9.564, 22.632], [-8.231, -4.493, 23.448], [-4.072, -2.803, 23.444], [-8.23, -1.107, 23.443], [-8.232, -7.868, 23.441], [-4.076, -6.174, 23.448], [-8.23, -11.255, 23.454], [-4.075, -9.572, 23.441], [-6.549, -6.182, 24.22], [-2.399, -4.494, 24.227], [-6.556, -2.796, 24.234], [-6.563, -9.56, 24.232], [-10.708, -7.865, 24.232], [-2.397, -1.111, 24.231], [-10.7, -11.27, 24.223], [-9.073, -6.184, 25.058], [-4.917, -4.479, 25.063], [-9.061, -2.802, 25.044], [-9.061, -9.546, 25.059], [-4.912, -7.876, 25.02], [-4.902, -1.125, 25.044], [-4.919, -11.262, 25.052]]}, "structure_relaxed_in_r2scan": {"lattice_angstrom": [[-8.308, 0.0, 0.0], [-4.154, -11.84, 0.0], [1.892, 5.903, 41.614]], "species": ["Mo", "Mo", "Mo", "Mo", "Mo", "Mo", "Mo", "Ni", "Ni", "Ni", "Ni", "Ni", "Ni", "Ni", "Ni", "Ni", "Ni", "Ni", "Ni", "Ni", "Ni", "Ni", "Ni", "Ni", "Ni", "Ni", "Ni", "Ni", "Ni", "Ni", "Ni", "Ni", "Ni", "Ni", "As", "Ni", "As", "As", "As", "As", "Ga", "Ga", "Ga", "Ga", "In", "In", "As", "As", "In", "In", "As", "As", "Ga", "Ga", "As", "Ga", "Ga", "As", "As", "As", "As", "In", "As", "In", "As", "In", "As", "In", "Ga", "As", "Ga", "As", "Ga", "As", "Ga", "As", "As", "In", "As", "In", "As", "In", "As", "In", "Ga", "As", "Ga", "As", "Ga", "As", "Ga", "As", "As", "In", "As", "In", "As", "In", "As", "In", "Ga", "As", "Ga", "As", "Ga", "As", "Ga", "As", "As", "As", "As", "As", "In", "In", "In", "In", "Ga", "Ga", "Ga", "Ga", "As", "As", "As", "As", "As", "As", "As", "As", "In", "In", "In", "In", "Ga", "Ga", "Ga", "Ga", "As", "As", "As", "Ga", "As", "Ni", "Ni", "Ni", "Ni", "Ni", "Ni", "Ni", "Ni", "Ni", "Ni", "Ni", "Ni", "Ni", "Ni", "Ni", "Ni", "Ni", "Ni", "Ni", "Ni", "Ni", "Ni", "Ni", "Ni", "Ni", "Ni", "Ni", "Ni", "Mo", "Mo", "Mo", "Mo", "Mo", "Mo", "Mo", "Ni", "Ni", "Ni", "Ni", "Ni", "Ni", "Ni", "Ni", "Ni", "Ni", "Ni", "Ni", "Ni", "Ni", "Ni", "Ni", "Ni", "Ni", "Ni", "Ni", "Ni", "Ni", "Ni", "Ni", "Ni", "Ni", "Ni", "Ni", "Mo", "Mo", "Mo", "Mo", "Mo", "Mo", "Mo", "Ni", "Ni", "Ni", "Ni", "Ni", "Ni", "Ni", "Ni", "Ni", "Ni", "Ni", "Ni", "Ni", "Ni", "Ni", "Ni", "Ni", "Ni", "Ni", "Ni", "Ni", "Ni", "Ni", "Ni", "Ni", "Ni", "Ni", "Ni"], "cartesian_positions_angstrom": [[-9.25, -3.637, -15.786], [-9.277, -7.004, -15.762], [-0.964, -0.233, -15.75], [-9.256, -10.407, -15.764], [-5.134, -1.905, -15.749], [-5.105, -5.332, -15.744], [-5.102, -8.711, -15.758], [-7.559, -5.336, -14.992], [-3.475, -3.59, -14.957], [-11.762, -10.386, -14.951], [-3.451, -0.274, -14.93], [-7.617, -8.662, -14.91], [-3.459, -7.053, -14.902], [-7.621, -1.912, -14.891], [-1.805, -1.988, -14.216], [-10.143, -5.278, -14.205], [-10.101, -8.781, -14.175], [-5.939, -3.611, -14.161], [-5.975, -10.365, -14.173], [-5.866, -7.055, -14.149], [-5.928, -0.178, -14.101], [-4.293, -1.916, -13.325], [-8.391, -6.834, -13.336], [-8.279, -10.434, -13.313], [-4.12, -5.266, -13.316], [-8.372, -3.803, -13.318], [-4.257, -8.828, -13.225], [-8.327, -0.056, -13.227], [-6.55, -5.363, -12.568], [-2.581, -7.112, -12.589], [-2.545, -0.337, -12.574], [-6.749, -1.896, -12.451], [-6.779, -8.482, -12.326], [-2.712, -3.425, -12.239], [-0.811, -1.986, -12.161], [-10.743, -10.298, -12.106], [-9.098, -8.689, -12.104], [-5.116, -3.615, -11.901], [-9.715, -5.258, -11.891], [-5.451, -10.323, -11.844], [-4.864, -6.945, -11.783], [-4.891, -0.245, -11.724], [-7.636, -6.468, -10.917], [-7.511, -0.101, -10.829], [-2.228, -2.949, -9.669], [-10.58, -9.175, -9.659], [-4.124, -7.307, -9.385], [-4.125, -1.112, -9.387], [-6.088, -2.857, -9.339], [-6.167, -8.953, -9.347], [-8.32, -1.471, -9.035], [-8.401, -7.586, -8.96], [-4.126, -5.936, -7.29], [-4.174, 0.034, -7.232], [-2.101, -4.481, -7.409], [-8.343, -5.88, -7.218], [-8.258, 0.033, -7.141], [-6.209, -4.578, -7.338], [-10.387, -10.435, -7.301], [-6.2, -10.525, -7.256], [-8.308, -7.283, -5.193], [-10.385, -8.88, -5.193], [-4.154, -7.283, -5.193], [-6.231, -8.88, -5.193], [-4.154, -1.363, -5.193], [-6.231, -2.96, -5.193], [-8.308, -1.363, -5.193], [-2.077, -2.96, -5.193], [-8.308, -5.92, -3.116], [-10.385, -10.478, -3.116], [-4.154, -5.92, -3.116], [-6.231, -10.478, -3.116], [-4.154, 0.0, -3.116], [-6.231, -4.557, -3.116], [-8.308, 0.0, -3.116], [-2.077, -4.557, -3.116], [-8.308, -7.283, -1.038], [-10.385, -8.88, -1.038], [-4.154, -7.283, -1.038], [-6.231, -8.88, -1.038], [-4.154, -1.363, -1.038], [-6.231, -2.96, -1.038], [-8.308, -1.363, -1.038], [-2.077, -2.96, -1.038], [-8.308, -5.92, 1.038], [-10.385, -10.478, 1.038], [-4.154, -5.92, 1.038], [-6.231, -10.478, 1.038], [-4.154, 0.0, 1.038], [-6.231, -4.557, 1.038], [-8.308, 0.0, 1.038], [-2.077, -4.557, 1.038], [-8.308, -7.283, 3.116], [-10.385, -8.88, 3.116], [-4.154, -7.283, 3.116], [-6.231, -8.88, 3.116], [-4.154, -1.363, 3.116], [-6.231, -2.96, 3.116], [-8.308, -1.363, 3.116], [-2.077, -2.96, 3.116], [-8.308, -5.92, 5.193], [-10.385, -10.478, 5.193], [-4.154, -5.92, 5.193], [-6.231, -10.478, 5.193], [-4.154, 0.0, 5.193], [-6.231, -4.557, 5.193], [-8.308, 0.0, 5.193], [-2.077, -4.557, 5.193], [-4.164, -7.402, 7.141], [-8.308, -1.346, 7.218], [-8.306, -7.324, 7.238], [-4.16, -1.336, 7.276], [-6.224, -2.934, 7.27], [-2.089, -2.942, 7.291], [-6.262, -8.958, 7.334], [-10.363, -8.949, 7.348], [-4.189, -5.976, 9.09], [-8.271, -5.907, 9.244], [-8.286, -0.012, 9.29], [-4.198, -0.036, 9.395], [-2.113, -4.659, 9.284], [-6.198, -4.568, 9.314], [-6.257, -10.542, 9.475], [-10.382, -10.439, 9.548], [-8.254, -1.756, 10.993], [-4.129, -7.396, 11.085], [-8.31, -7.042, 11.396], [-4.228, -1.459, 11.436], [-2.195, -3.12, 11.394], [-6.343, -8.792, 11.461], [-6.07, -3.346, 11.687], [-10.202, -8.85, 11.766], [-0.759, -0.65, 12.942], [-5.021, -6.101, 12.904], [-7.639, -6.177, 13.749], [-3.504, -1.047, 13.814], [-2.95, -4.435, 13.89], [-11.207, -11.162, 13.938], [-7.427, -9.561, 13.952], [-3.398, -7.931, 14.073], [-7.562, -2.791, 14.13], [-5.909, -4.4, 14.142], [-9.821, -9.386, 14.304], [-1.584, -2.605, 14.384], [-5.799, -7.846, 14.487], [-5.953, -11.304, 14.581], [-5.808, -1.178, 14.617], [-9.969, -6.264, 14.618], [-4.197, -6.023, 15.259], [-4.121, -2.903, 15.258], [-8.384, -4.525, 15.352], [-8.289, -0.949, 15.379], [-4.19, -9.726, 15.35], [-8.389, -11.215, 15.353], [-8.256, -7.844, 15.361], [-6.588, -6.113, 16.123], [-2.5, -1.146, 16.175], [-2.399, -4.455, 16.196], [-6.572, -2.872, 16.203], [-6.587, -9.55, 16.184], [-10.696, -11.205, 16.223], [-10.728, -7.919, 16.222], [-4.904, -7.848, 16.895], [-9.065, -2.762, 16.944], [-4.915, -1.144, 16.93], [-4.912, -4.488, 16.966], [-9.057, -9.522, 16.975], [-9.079, -6.208, 16.963], [-4.973, -11.272, 17.017], [-7.394, -7.838, 17.774], [-3.249, -6.179, 17.763], [-3.27, -2.805, 17.784], [-7.419, -4.502, 17.79], [-7.423, -11.266, 17.776], [-11.588, -9.564, 17.796], [-7.402, -1.098, 17.791], [-5.742, -2.802, 18.588], [-1.595, -1.119, 18.59], [-9.882, -11.25, 18.586], [-5.722, -6.184, 18.57], [-9.883, -4.484, 18.571], [-5.746, -9.54, 18.566], [-9.898, -7.869, 18.607], [-8.233, -2.798, 19.4], [-4.09, -1.103, 19.403], [-4.09, -11.257, 19.406], [-8.24, -6.182, 19.41], [-4.081, -4.496, 19.401], [-8.227, -9.553, 19.393], [-4.085, -7.864, 19.397], [-6.556, -4.495, 20.19], [-2.411, -2.798, 20.189], [-6.558, -1.103, 20.197], [-6.561, -7.863, 20.191], [-2.412, -6.176, 20.188], [-6.564, -11.249, 20.184], [-10.716, -9.564, 20.195], [-9.065, -4.486, 21.002], [-4.906, -2.799, 21.004], [-0.753, -1.107, 21.002], [-9.062, -7.873, 21.008], [-4.907, -6.182, 21.006], [-9.061, -11.25, 21.007], [-4.908, -9.56, 20.999], [-7.396, -6.181, 21.82], [-3.241, -4.485, 21.817], [-7.393, -2.803, 21.817], [-7.394, -9.562, 21.819], [-3.241, -7.869, 21.818], [-3.24, -1.102, 21.819], [-11.548, -11.254, 21.817], [-5.725, -4.488, 22.635], [-1.574, -2.797, 22.629], [-5.725, -1.11, 22.632], [-5.727, -7.872, 22.629], [-9.88, -6.181, 22.63], [-5.727, -11.252, 22.629], [-9.883, -9.561, 22.636], [-8.231, -4.49, 23.448], [-4.068, -2.801, 23.446], [-8.229, -1.108, 23.44], [-8.229, -7.867, 23.447], [-4.07, -6.175, 23.448], [-8.227, -11.252, 23.455], [-4.074, -9.567, 23.44], [-6.549, -6.182, 24.229], [-2.395, -4.494, 24.232], [-6.552, -2.796, 24.239], [-6.562, -9.557, 24.241], [-10.704, -7.864, 24.238], [-2.393, -1.105, 24.235], [-10.699, -11.264, 24.227], [-9.062, -6.182, 25.063], [-4.907, -4.482, 25.067], [-9.044, -2.8, 25.047], [-9.043, -9.546, 25.071], [-4.892, -7.869, 25.03], [-4.884, -1.123, 25.051], [-4.91, -11.258, 25.048]]}}, {"contact_face": "(100)", "contact_strains_percent": [4.4, -5.7], "area_angstrom2": 98.4, "formula": "As52Ga27In24Mo20Ni94", "electron_barrier_eV": -0.07, "hole_barrier_eV": 0.59, "interface_energy_J_per_m2": 0.75, "k_mesh": [4, 2, 1], "largest_force_eV_per_angstrom": 0.057, "relaxation_settled": true, "thickest_mixed_layer_angstrom": 0.4, "contact_atoms": 114, "contact_atoms_over_3.6_angstrom_from_the_semiconductors": 62, "structure_from_the_learned_potential": {"lattice_angstrom": [[0.0, 5.92, 0.0], [-16.617, 0.0, 0.0], [-6.998, 1.791, 38.993]], "species": ["Ni", "Ni", "Ni", "Ni", "Ni", "Ni", "Ni", "Ni", "Ni", "Ni", "Mo", "Mo", "Mo", "Mo", "Mo", "Ni", "Ni", "Ni", "Ni", "Ni", "Ni", "Ni", "Ni", "Ni", "Ni", "Ni", "Ni", "Ni", "Ni", "Ni", "As", "Ga", "Ga", "Ga", "Ga", "As", "As", "As", "As", "As", "As", "In", "As", "As", "In", "In", "In", "Ga", "Ga", "Ga", "Ga", "As", "As", "As", "As", "As", "In", "As", "In", "As", "In", "As", "In", "Ga", "As", "Ga", "As", "Ga", "As", "Ga", "As", "As", "In", "As", "In", "As", "In", "As", "In", "Ga", "As", "Ga", "As", "Ga", "As", "Ga", "As", "As", "In", "As", "In", "As", "In", "As", "In", "Ga", "As", "Ga", "As", "Ga", "As", "Ga", "As", "As", "As", "As", "As", "In", "In", "In", "In", "Ga", "Ga", "Ga", "Ga", "As", "As", "As", "As", "As", "As", "As", "In", "In", "In", "In", "As", "As", "Ga", "Ga", "As", "As", "Ni", "Ni", "Ni", "Ni", "Ni", "Ga", "Ni", "Ni", "Ni", "Ni", "Ni", "Ni", "Ni", "Ni", "Ni", "Ni", "Ni", "Ni", "Ni", "Ni", "Mo", "Mo", "Mo", "Mo", "Mo", "Ni", "Ni", "Ni", "Ni", "Ni", "Ni", "Ni", "Ni", "Ni", "Ni", "Ni", "Ni", "Ni", "Ni", "Ni", "Ni", "Ni", "Ni", "Ni", "Ni", "Mo", "Mo", "Mo", "Mo", "Mo", "Ni", "Ni", "Ni", "Ni", "Ni", "Ni", "Ni", "Ni", "Ni", "Ni", "Ni", "Ni", "Ni", "Ni", "Ni", "Ni", "Ni", "Ni", "Ni", "Ni", "Mo", "Mo", "Mo", "Mo", "Mo", "Ni", "Ni", "Ni", "Ni", "Ni", "Ni", "Ni", "Ni", "Ni", "Ni"], "cartesian_positions_angstrom": [[-10.487, 0.226, -15.42], [-13.833, 0.222, -15.373], [-7.188, 0.226, -15.32], [-0.521, 0.216, -15.243], [-3.873, 0.222, -15.21], [-12.145, 1.983, -14.864], [-8.856, 1.993, -14.811], [-15.461, 1.98, -14.725], [-5.567, 1.982, -14.662], [-2.176, 1.975, -14.626], [-10.519, 3.787, -14.39], [-13.788, 3.785, -14.278], [-7.227, 3.806, -14.227], [-3.88, 3.804, -14.152], [-0.489, 3.79, -14.165], [-12.162, 5.606, -13.691], [-8.87, 5.612, -13.618], [-15.408, 5.59, -13.512], [-5.609, 5.628, -13.432], [-2.166, 5.612, -13.41], [-10.562, 1.468, -13.13], [-13.668, 1.47, -13.099], [-7.364, 1.534, -12.925], [-3.902, 1.499, -12.896], [-0.391, 1.494, -12.881], [-12.097, 3.282, -12.569], [-2.157, 3.314, -12.41], [-5.638, 3.337, -12.416], [-15.273, 3.335, -12.42], [-9.036, 3.414, -12.489], [-10.618, 5.174, -12.015], [-13.611, 5.111, -11.783], [-0.404, 5.017, -11.719], [-3.902, 5.016, -11.709], [-7.346, 5.073, -11.722], [-2.143, 1.265, -11.404], [-5.657, 1.29, -11.385], [-15.163, 1.289, -11.394], [-9.107, 1.453, -11.353], [-12.586, 4.559, -9.441], [-8.174, 4.596, -9.352], [-10.355, 3.084, -9.451], [-0.046, 4.577, -9.296], [-4.105, 4.578, -9.276], [-14.632, 2.947, -9.284], [-2.078, 2.966, -9.268], [-6.144, 2.963, -9.256], [-12.461, 5.9, -7.296], [-8.299, 5.949, -7.264], [-0.011, 5.938, -7.223], [-4.132, 5.942, -7.215], [-10.393, 1.397, -7.368], [-14.543, 1.325, -7.256], [-2.07, 1.348, -7.242], [-6.206, 1.334, -7.238], [-12.462, 4.557, -5.193], [-14.54, 2.96, -5.193], [-8.308, 4.557, -5.193], [-10.385, 2.96, -5.193], [-4.154, 4.557, -5.193], [-6.231, 2.96, -5.193], [-16.617, 4.557, -5.193], [-2.077, 2.96, -5.193], [-12.462, 0.0, -3.116], [-14.54, 1.363, -3.116], [-8.308, 0.0, -3.116], [-10.385, 1.363, -3.116], [-4.154, 0.0, -3.116], [-6.231, 1.363, -3.116], [-16.617, 0.0, -3.116], [-2.077, 1.363, -3.116], [-12.462, 4.557, -1.038], [-14.54, 2.96, -1.038], [-8.308, 4.557, -1.038], [-10.385, 2.96, -1.038], [-4.154, 4.557, -1.038], [-6.231, 2.96, -1.038], [-16.617, 4.557, -1.038], [-2.077, 2.96, -1.038], [-12.462, 0.0, 1.038], [-14.54, 1.363, 1.038], [-8.308, 0.0, 1.038], [-10.385, 1.363, 1.038], [-4.154, 0.0, 1.038], [-6.231, 1.363, 1.038], [-16.617, 0.0, 1.038], [-2.077, 1.363, 1.038], [-12.462, 4.557, 3.116], [-14.54, 2.96, 3.116], [-8.308, 4.557, 3.116], [-10.385, 2.96, 3.116], [-4.154, 4.557, 3.116], [-6.231, 2.96, 3.116], [-16.617, 4.557, 3.116], [-2.077, 2.96, 3.116], [-12.462, 0.0, 5.193], [-14.54, 1.363, 5.193], [-8.308, 0.0, 5.193], [-10.385, 1.363, 5.193], [-4.154, 0.0, 5.193], [-6.231, 1.363, 5.193], [-16.617, 0.0, 5.193], [-2.077, 1.363, 5.193], [-4.141, 4.52, 7.207], [-0.02, 4.526, 7.225], [-8.301, 4.522, 7.226], [-12.474, 4.513, 7.276], [-6.206, 2.936, 7.291], [-2.091, 2.912, 7.314], [-10.356, 2.924, 7.327], [-14.593, 2.917, 7.339], [-12.488, 6.18, 9.03], [-4.126, 5.856, 9.246], [-8.25, 5.892, 9.241], [-0.098, 5.868, 9.26], [-6.19, 1.311, 9.348], [-2.107, 1.352, 9.427], [-10.356, 1.354, 9.505], [-14.609, 1.348, 9.52], [-8.034, 4.408, 11.169], [-4.089, 4.428, 11.245], [-0.209, 4.475, 11.261], [-5.995, 2.663, 11.59], [-2.139, 2.673, 11.753], [-9.888, 2.622, 11.835], [-15.106, 2.592, 11.868], [-12.497, 3.342, 12.728], [-7.513, 5.755, 13.247], [-4.163, 5.65, 13.35], [-0.933, 5.551, 13.378], [-10.759, 5.703, 13.502], [-14.309, 5.73, 13.536], [-5.948, 1.404, 13.817], [-12.505, 1.354, 13.881], [-2.502, 1.38, 13.91], [-9.082, 1.379, 13.907], [-15.951, 1.39, 13.952], [-7.522, 3.194, 14.218], [-4.252, 3.152, 14.358], [-14.266, 3.202, 14.352], [-10.719, 3.196, 14.345], [-0.901, 3.199, 14.399], [-12.506, 4.89, 14.853], [-5.971, 4.952, 14.926], [-9.055, 4.963, 14.983], [-2.573, 4.959, 15.045], [-15.872, 4.962, 15.089], [-4.266, 0.817, 15.564], [-10.813, 0.825, 15.631], [-14.169, 0.84, 15.654], [-0.907, 0.807, 15.674], [-7.503, 0.848, 15.703], [-2.582, 2.628, 16.109], [-12.49, 2.615, 16.118], [-15.858, 2.616, 16.179], [-5.846, 2.617, 16.204], [-9.18, 2.61, 16.243], [-10.824, 4.42, 16.673], [-4.273, 4.44, 16.688], [-14.129, 4.397, 16.703], [-0.91, 4.404, 16.747], [-7.519, 4.396, 16.781], [-15.824, 6.172, 17.332], [-2.598, 6.179, 17.314], [-5.879, 6.178, 17.349], [-9.182, 6.168, 17.35], [-12.483, 6.173, 17.303], [-14.128, 2.03, 17.888], [-0.911, 2.027, 17.897], [-4.23, 2.025, 17.907], [-7.538, 2.025, 17.968], [-10.851, 2.018, 17.903], [-15.81, 3.797, 18.437], [-2.59, 3.798, 18.431], [-5.884, 3.796, 18.492], [-9.213, 3.799, 18.491], [-12.47, 3.797, 18.433], [-0.887, 5.578, 19.018], [-4.234, 5.574, 19.054], [-7.554, 5.579, 19.091], [-10.848, 5.578, 19.072], [-14.138, 5.579, 19.032], [-15.808, 1.452, 19.591], [-2.566, 1.444, 19.604], [-5.896, 1.449, 19.653], [-9.218, 1.452, 19.672], [-12.478, 1.453, 19.64], [-0.88, 3.217, 20.124], [-4.235, 3.215, 20.177], [-7.568, 3.218, 20.223], [-10.85, 3.222, 20.228], [-14.128, 3.222, 20.163], [-15.802, 4.984, 20.744], [-2.559, 4.98, 20.75], [-5.907, 4.981, 20.814], [-9.212, 4.98, 20.854], [-12.489, 4.982, 20.818], [-0.868, 0.84, 21.28], [-4.238, 0.84, 21.32], [-7.564, 0.84, 21.384], [-10.85, 0.836, 21.404], [-14.139, 0.845, 21.322], [-2.551, 2.617, 21.86], [-5.903, 2.621, 21.94], [-9.207, 2.616, 22.014], [-12.498, 2.622, 21.971], [-15.811, 2.624, 21.865], [-0.866, 4.397, 22.412], [-4.227, 4.402, 22.482], [-7.549, 4.402, 22.588], [-10.856, 4.402, 22.619], [-14.16, 4.406, 22.52], [-2.554, 6.184, 22.955], [-5.881, 6.183, 23.062], [-9.195, 6.191, 23.155], [-12.524, 6.19, 23.108], [-15.816, 6.187, 22.979]]}, "structure_relaxed_in_r2scan": {"lattice_angstrom": [[0.0, 5.92, 0.0], [-16.617, 0.0, 0.0], [-6.993, 1.791, 38.97]], "species": ["Ni", "Ni", "Ni", "Ni", "Ni", "Ni", "Ni", "Ni", "Ni", "Ni", "Mo", "Mo", "Mo", "Mo", "Mo", "Ni", "Ni", "Ni", "Ni", "Ni", "Ni", "Ni", "Ni", "Ni", "Ni", "Ni", "Ni", "Ni", "Ni", "Ni", "As", "Ga", "Ga", "Ga", "Ga", "As", "As", "As", "As", "As", "As", "In", "As", "As", "In", "In", "In", "Ga", "Ga", "Ga", "Ga", "As", "As", "As", "As", "As", "In", "As", "In", "As", "In", "As", "In", "Ga", "As", "Ga", "As", "Ga", "As", "Ga", "As", "As", "In", "As", "In", "As", "In", "As", "In", "Ga", "As", "Ga", "As", "Ga", "As", "Ga", "As", "As", "In", "As", "In", "As", "In", "As", "In", "Ga", "As", "Ga", "As", "Ga", "As", "Ga", "As", "As", "As", "As", "As", "In", "In", "In", "In", "Ga", "Ga", "Ga", "Ga", "As", "As", "As", "As", "As", "As", "As", "In", "In", "In", "In", "As", "As", "Ga", "Ga", "As", "As", "Ni", "Ni", "Ni", "Ni", "Ni", "Ga", "Ni", "Ni", "Ni", "Ni", "Ni", "Ni", "Ni", "Ni", "Ni", "Ni", "Ni", "Ni", "Ni", "Ni", "Mo", "Mo", "Mo", "Mo", "Mo", "Ni", "Ni", "Ni", "Ni", "Ni", "Ni", "Ni", "Ni", "Ni", "Ni", "Ni", "Ni", "Ni", "Ni", "Ni", "Ni", "Ni", "Ni", "Ni", "Ni", "Mo", "Mo", "Mo", "Mo", "Mo", "Ni", "Ni", "Ni", "Ni", "Ni", "Ni", "Ni", "Ni", "Ni", "Ni", "Ni", "Ni", "Ni", "Ni", "Ni", "Ni", "Ni", "Ni", "Ni", "Ni", "Mo", "Mo", "Mo", "Mo", "Mo", "Ni", "Ni", "Ni", "Ni", "Ni", "Ni", "Ni", "Ni", "Ni", "Ni"], "cartesian_positions_angstrom": [[-10.494, 0.225, -15.412], [-13.836, 0.224, -15.357], [-7.178, 0.221, -15.317], [-0.533, 0.211, -15.233], [-3.875, 0.212, -15.21], [-12.146, 2.001, -14.854], [-8.854, 2.002, -14.793], [-15.469, 1.984, -14.703], [-5.566, 1.988, -14.64], [-2.187, 1.984, -14.602], [-10.516, 3.788, -14.396], [-13.793, 3.778, -14.26], [-7.225, 3.806, -14.214], [-3.885, 3.798, -14.125], [-0.491, 3.795, -14.141], [-12.165, 5.618, -13.681], [-8.868, 5.616, -13.62], [-15.414, 5.589, -13.481], [-5.605, 5.608, -13.419], [-2.178, 5.592, -13.386], [-10.568, 1.483, -13.118], [-13.665, 1.497, -13.081], [-7.362, 1.546, -12.908], [-3.91, 1.512, -12.878], [-0.411, 1.514, -12.878], [-12.091, 3.308, -12.568], [-2.161, 3.285, -12.362], [-5.653, 3.31, -12.372], [-15.276, 3.315, -12.392], [-9.02, 3.392, -12.491], [-10.594, 5.158, -12.036], [-13.605, 5.112, -11.789], [-0.414, 4.992, -11.717], [-3.909, 4.98, -11.705], [-7.346, 5.068, -11.732], [-2.156, 1.218, -11.384], [-5.658, 1.247, -11.363], [-15.185, 1.251, -11.398], [-9.126, 1.429, -11.346], [-12.582, 4.563, -9.437], [-8.173, 4.594, -9.349], [-10.352, 3.08, -9.474], [-0.065, 4.57, -9.285], [-4.108, 4.584, -9.262], [-14.635, 2.953, -9.325], [-2.093, 2.958, -9.297], [-6.139, 2.963, -9.29], [-12.46, 5.906, -7.305], [-8.294, 5.952, -7.275], [-0.013, 5.942, -7.235], [-4.131, 5.951, -7.218], [-10.391, 1.4, -7.36], [-14.546, 1.339, -7.268], [-2.071, 1.359, -7.24], [-6.204, 1.351, -7.242], [-12.462, 4.557, -5.193], [-14.54, 2.96, -5.193], [-8.308, 4.557, -5.193], [-10.385, 2.96, -5.193], [-4.154, 4.557, -5.193], [-6.231, 2.96, -5.193], [-16.617, 4.557, -5.193], [-2.077, 2.96, -5.193], [-12.462, 0.0, -3.116], [-14.54, 1.363, -3.116], [-8.308, 0.0, -3.116], [-10.385, 1.363, -3.116], [-4.154, 0.0, -3.116], [-6.231, 1.363, -3.116], [-16.617, 0.0, -3.116], [-2.077, 1.363, -3.116], [-12.462, 4.557, -1.038], [-14.54, 2.96, -1.038], [-8.308, 4.557, -1.038], [-10.385, 2.96, -1.038], [-4.154, 4.557, -1.038], [-6.231, 2.96, -1.038], [-16.617, 4.557, -1.038], [-2.077, 2.96, -1.038], [-12.462, 0.0, 1.038], [-14.54, 1.363, 1.038], [-8.308, 0.0, 1.038], [-10.385, 1.363, 1.038], [-4.154, 0.0, 1.038], [-6.231, 1.363, 1.038], [-16.617, 0.0, 1.038], [-2.077, 1.363, 1.038], [-12.462, 4.557, 3.116], [-14.54, 2.96, 3.116], [-8.308, 4.557, 3.116], [-10.385, 2.96, 3.116], [-4.154, 4.557, 3.116], [-6.231, 2.96, 3.116], [-16.617, 4.557, 3.116], [-2.077, 2.96, 3.116], [-12.462, 0.0, 5.193], [-14.54, 1.363, 5.193], [-8.308, 0.0, 5.193], [-10.385, 1.363, 5.193], [-4.154, 0.0, 5.193], [-6.231, 1.363, 5.193], [-16.617, 0.0, 5.193], [-2.077, 1.363, 5.193], [-4.144, 4.531, 7.197], [-0.021, 4.536, 7.223], [-8.303, 4.526, 7.216], [-12.478, 4.517, 7.264], [-6.21, 2.946, 7.293], [-2.091, 2.925, 7.319], [-10.364, 2.926, 7.334], [-14.588, 2.918, 7.348], [-12.497, 6.204, 9.032], [-4.136, 5.879, 9.241], [-8.239, 5.898, 9.243], [-0.113, 5.902, 9.259], [-6.194, 1.334, 9.338], [-2.126, 1.386, 9.427], [-10.349, 1.353, 9.498], [-14.624, 1.37, 9.532], [-8.06, 4.419, 11.173], [-4.106, 4.462, 11.215], [-0.238, 4.508, 11.239], [-6.002, 2.693, 11.608], [-2.169, 2.722, 11.794], [-9.914, 2.642, 11.834], [-15.109, 2.673, 11.887], [-12.493, 3.345, 12.706], [-7.512, 5.792, 13.256], [-4.18, 5.615, 13.356], [-0.912, 5.493, 13.416], [-10.761, 5.715, 13.49], [-14.281, 5.758, 13.5], [-5.91, 1.398, 13.804], [-12.495, 1.337, 13.885], [-2.494, 1.341, 13.887], [-9.111, 1.382, 13.903], [-15.957, 1.367, 13.93], [-7.508, 3.168, 14.203], [-4.221, 3.122, 14.368], [-14.248, 3.138, 14.345], [-10.736, 3.163, 14.35], [-0.921, 3.16, 14.398], [-12.511, 4.859, 14.832], [-5.962, 4.93, 14.922], [-9.06, 4.933, 14.954], [-2.584, 4.944, 15.038], [-15.835, 4.938, 15.064], [-4.248, 0.822, 15.576], [-10.825, 0.826, 15.648], [-14.158, 0.835, 15.656], [-0.904, 0.813, 15.678], [-7.503, 0.881, 15.677], [-2.574, 2.612, 16.115], [-12.489, 2.602, 16.133], [-15.848, 2.607, 16.16], [-5.841, 2.611, 16.204], [-9.186, 2.605, 16.231], [-10.82, 4.425, 16.67], [-4.273, 4.434, 16.686], [-14.125, 4.384, 16.703], [-0.898, 4.398, 16.714], [-7.524, 4.398, 16.752], [-15.814, 6.155, 17.322], [-2.593, 6.16, 17.315], [-5.887, 6.169, 17.344], [-9.174, 6.165, 17.341], [-12.484, 6.157, 17.305], [-14.135, 2.032, 17.893], [-0.905, 2.026, 17.891], [-4.231, 2.027, 17.903], [-7.535, 2.024, 17.965], [-10.836, 2.016, 17.908], [-15.814, 3.803, 18.431], [-2.58, 3.803, 18.421], [-5.89, 3.804, 18.478], [-9.204, 3.808, 18.477], [-12.463, 3.795, 18.434], [-0.882, 5.578, 19.012], [-4.235, 5.571, 19.048], [-7.553, 5.579, 19.085], [-10.843, 5.576, 19.068], [-14.134, 5.574, 19.028], [-15.806, 1.434, 19.589], [-2.566, 1.43, 19.596], [-5.898, 1.436, 19.65], [-9.211, 1.443, 19.67], [-12.472, 1.444, 19.632], [-0.876, 3.204, 20.12], [-4.238, 3.205, 20.169], [-7.564, 3.21, 20.219], [-10.839, 3.216, 20.224], [-14.128, 3.215, 20.16], [-15.8, 4.99, 20.739], [-2.558, 4.982, 20.737], [-5.91, 4.987, 20.81], [-9.207, 4.98, 20.85], [-12.482, 4.982, 20.812], [-0.87, 0.846, 21.278], [-4.237, 0.847, 21.316], [-7.564, 0.84, 21.39], [-10.843, 0.84, 21.401], [-14.131, 0.851, 21.318], [-2.55, 2.622, 21.852], [-5.901, 2.62, 21.936], [-9.2, 2.615, 22.007], [-12.493, 2.621, 21.957], [-15.81, 2.62, 21.858], [-0.864, 4.388, 22.406], [-4.23, 4.39, 22.476], [-7.548, 4.39, 22.594], [-10.851, 4.384, 22.624], [-14.152, 4.39, 22.518], [-2.561, 6.185, 22.955], [-5.879, 6.183, 23.07], [-9.196, 6.179, 23.164], [-12.513, 6.181, 23.105], [-15.802, 6.186, 22.971]]}}, {"contact_face": "(001)", "contact_strains_percent": [3.6, -1.6], "area_angstrom2": 98.4, "formula": "As50Ga24In24Mo24Ni97", "electron_barrier_eV": -0.15, "hole_barrier_eV": 0.67, "interface_energy_J_per_m2": 0.87, "rough_electron_barriers_at_the_semiconductors_upper_and_lower_faces_from_the_field_in_its_middle_eV": [-0.04, -0.27], "k_mesh": [4, 2, 1], "largest_force_eV_per_angstrom": 0.04, "relaxation_settled": true, "thickest_mixed_layer_angstrom": 0.4, "contact_atoms": 121, "contact_atoms_over_3.6_angstrom_from_the_semiconductors": 77, "structure_from_the_learned_potential": {"lattice_angstrom": [[-8.308, 0.0, 0.0], [-4.154, -11.84, 0.0], [3.435, -1.635, 39.137]], "species": ["Ni", "Mo", "Ni", "Ni", "Ni", "Ni", "Ni", "Ni", "Mo", "Ni", "Ni", "Ni", "Mo", "Ni", "Ni", "Mo", "Ni", "Mo", "Ni", "Mo", "Ni", "Ni", "Ni", "Ni", "Ni", "Ni", "Ni", "Ni", "Ni", "Ni", "As", "As", "As", "As", "Ga", "Ga", "As", "Ga", "Ga", "As", "As", "As", "In", "As", "In", "In", "In", "Ga", "Ga", "Ga", "As", "Ga", "As", "As", "As", "As", "In", "As", "In", "As", "In", "As", "In", "Ga", "As", "Ga", "As", "Ga", "As", "Ga", "As", "As", "In", "As", "In", "As", "In", "As", "In", "Ga", "As", "Ga", "As", "Ga", "As", "Ga", "As", "As", "In", "As", "In", "As", "In", "As", "In", "Ga", "As", "Ga", "As", "Ga", "As", "Ga", "As", "As", "As", "As", "As", "In", "In", "In", "In", "Ga", "Ga", "As", "As", "As", "Ga", "As", "Ga", "In", "In", "As", "In", "In", "Ni", "As", "As", "As", "As", "Ni", "Ni", "Ni", "Ni", "Ni", "Ni", "Ni", "Ni", "Ni", "Mo", "Ni", "Ni", "Mo", "Ni", "Mo", "Ni", "Ni", "Ni", "Mo", "Ni", "Ni", "Ni", "Mo", "Ni", "Mo", "Ni", "Ni", "Ni", "Ni", "Ni", "Mo", "Mo", "Mo", "Ni", "Ni", "Ni", "Ni", "Ni", "Ni", "Ni", "Ni", "Ni", "Ni", "Ni", "Ni", "Mo", "Mo", "Mo", "Ni", "Ni", "Ni", "Ni", "Ni", "Ni", "Ni", "Ni", "Ni", "Ni", "Ni", "Ni", "Mo", "Mo", "Mo", "Ni", "Ni", "Ni", "Ni", "Ni", "Ni", "Ni", "Ni", "Ni", "Ni", "Ni", "Ni", "Mo", "Mo", "Mo", "Ni", "Ni", "Ni", "Ni", "Ni", "Ni", "Ni", "Ni", "Ni", "Ni", "Ni", "Ni"], "cartesian_positions_angstrom": [[-9.066, -1.943, -15.168], [-11.468, -10.621, -15.18], [-5.694, -11.425, -15.16], [-6.479, -1.153, -15.133], [-4.001, -8.254, -15.127], [-4.069, -0.406, -15.126], [-8.164, -4.314, -15.106], [-6.518, -9.02, -15.102], [-3.185, -2.726, -15.124], [-5.633, -3.561, -15.095], [-2.345, -5.07, -15.086], [-9.76, -7.472, -15.084], [-7.323, -6.668, -15.101], [-9.002, -9.841, -15.09], [-4.824, -5.886, -15.048], [-7.334, -2.718, -13.503], [-8.21, -0.393, -13.508], [-3.1, -6.695, -13.447], [-4.851, -9.82, -13.473], [-7.355, -10.678, -13.427], [-9.016, -5.832, -13.366], [-2.354, -1.123, -13.359], [-4.853, -1.942, -13.36], [-10.684, -9.035, -13.371], [-1.458, -3.448, -13.339], [-5.62, -7.467, -13.299], [-6.484, -5.113, -13.266], [-9.897, -11.495, -13.274], [-8.164, -8.255, -13.252], [-3.952, -4.284, -13.241], [-11.749, -10.704, -11.916], [-6.28, -9.11, -11.813], [-5.688, -3.449, -11.764], [-9.188, -9.817, -11.76], [-0.722, -1.65, -11.711], [-7.603, -6.51, -11.673], [-2.183, -4.887, -11.712], [-3.915, -0.664, -11.602], [-4.793, -6.046, -11.54], [-4.136, -7.154, -9.361], [-8.224, -7.1, -9.32], [-8.476, -1.562, -9.315], [-10.29, -8.736, -9.449], [-4.07, -1.397, -9.265], [-2.186, -3.289, -9.376], [-6.232, -2.856, -9.228], [-6.197, -8.73, -9.159], [-8.336, -0.024, -7.296], [-4.159, 0.027, -7.246], [-4.14, -5.948, -7.218], [-10.403, -10.448, -7.403], [-8.27, -5.87, -7.203], [-6.231, -10.49, -7.281], [-6.185, -4.56, -7.269], [-2.084, -4.636, -7.191], [-8.308, -7.283, -5.193], [-10.385, -8.88, -5.193], [-4.154, -7.283, -5.193], [-6.231, -8.88, -5.193], [-4.154, -1.363, -5.193], [-6.231, -2.96, -5.193], [-8.308, -1.363, -5.193], [-2.077, -2.96, -5.193], [-8.308, -5.92, -3.116], [-10.385, -10.478, -3.116], [-4.154, -5.92, -3.116], [-6.231, -10.478, -3.116], [-4.154, 0.0, -3.116], [-6.231, -4.557, -3.116], [-8.308, 0.0, -3.116], [-2.077, -4.557, -3.116], [-8.308, -7.283, -1.038], [-10.385, -8.88, -1.038], [-4.154, -7.283, -1.038], [-6.231, -8.88, -1.038], [-4.154, -1.363, -1.038], [-6.231, -2.96, -1.038], [-8.308, -1.363, -1.038], [-2.077, -2.96, -1.038], [-8.308, -5.92, 1.038], [-10.385, -10.478, 1.038], [-4.154, -5.92, 1.038], [-6.231, -10.478, 1.038], [-4.154, 0.0, 1.038], [-6.231, -4.557, 1.038], [-8.308, 0.0, 1.038], [-2.077, -4.557, 1.038], [-8.308, -7.283, 3.116], [-10.385, -8.88, 3.116], [-4.154, -7.283, 3.116], [-6.231, -8.88, 3.116], [-4.154, -1.363, 3.116], [-6.231, -2.96, 3.116], [-8.308, -1.363, 3.116], [-2.077, -2.96, 3.116], [-8.308, -5.92, 5.193], [-10.385, -10.478, 5.193], [-4.154, -5.92, 5.193], [-6.231, -10.478, 5.193], [-4.154, 0.0, 5.193], [-6.231, -4.557, 5.193], [-8.308, 0.0, 5.193], [-2.077, -4.557, 5.193], [-4.195, -1.456, 7.168], [-8.333, -7.289, 7.298], [-8.252, -1.313, 7.337], [-4.16, -7.24, 7.342], [-2.015, -2.86, 7.164], [-10.426, -8.85, 7.236], [-6.23, -8.83, 7.253], [-6.27, -3.02, 7.273], [-4.183, -0.161, 9.205], [-8.346, -5.791, 9.263], [-2.084, -4.445, 9.202], [-6.297, -10.582, 9.269], [-10.321, -10.484, 9.309], [-8.283, 0.071, 9.444], [-6.185, -4.62, 9.341], [-4.021, -6.064, 9.594], [-6.678, -3.082, 11.412], [-1.476, -3.267, 11.439], [-4.401, -1.353, 11.508], [-10.454, -9.161, 11.554], [-7.131, -10.277, 11.682], [-3.332, -6.782, 11.814], [-8.875, -6.197, 11.859], [-5.628, -7.576, 11.914], [-8.14, -0.259, 12.096], [-4.06, -4.546, 12.219], [-6.331, -1.232, 13.34], [-3.119, -2.717, 13.38], [-7.238, -6.755, 13.502], [-8.888, -1.985, 13.485], [-2.22, -5.172, 13.515], [-9.764, -7.538, 13.522], [-11.306, -10.635, 13.574], [-8.875, -9.879, 13.59], [-5.587, -11.4, 13.595], [-8.055, -4.394, 13.608], [-6.326, -9.061, 13.692], [-5.621, -3.629, 13.669], [-3.886, -0.336, 13.672], [-4.842, -6.05, 13.706], [-3.918, -8.357, 13.71], [-1.428, -3.558, 15.233], [-2.235, -1.223, 15.262], [-4.748, -1.991, 15.26], [-8.034, -0.44, 15.297], [-7.221, -2.751, 15.278], [-9.74, -11.473, 15.292], [-8.911, -5.963, 15.302], [-3.872, -4.349, 15.314], [-3.051, -6.741, 15.316], [-8.066, -8.3, 15.346], [-10.49, -9.115, 15.336], [-6.439, -5.194, 15.345], [-7.183, -10.632, 15.365], [-4.73, -9.923, 15.382], [-5.602, -7.536, 15.412], [-3.882, -8.313, 17.09], [-8.073, -4.355, 17.045], [-3.898, -0.425, 17.06], [-5.57, -3.567, 17.023], [-5.569, -11.497, 17.06], [-9.727, -7.516, 17.073], [-4.72, -5.935, 17.045], [-8.892, -2.008, 17.029], [-8.889, -9.905, 17.072], [-2.221, -5.146, 17.04], [-6.378, -1.214, 17.043], [-6.388, -9.113, 17.109], [-3.06, -2.773, 17.031], [-11.365, -10.687, 17.061], [-7.238, -6.728, 17.09], [-8.052, -0.428, 18.796], [-8.059, -8.318, 18.813], [-3.903, -4.36, 18.789], [-5.561, -7.51, 18.797], [-1.426, -3.57, 18.789], [-9.728, -11.472, 18.801], [-4.733, -9.906, 18.801], [-8.9, -5.945, 18.798], [-4.742, -2.008, 18.789], [-10.532, -9.114, 18.809], [-6.38, -5.151, 18.783], [-2.229, -1.221, 18.794], [-3.053, -6.718, 18.802], [-7.214, -2.782, 18.784], [-7.217, -10.687, 18.807], [-8.06, -4.372, 20.526], [-3.903, -0.42, 20.536], [-3.895, -8.313, 20.542], [-5.571, -11.464, 20.533], [-9.725, -7.521, 20.549], [-5.577, -3.577, 20.536], [-8.899, -2.009, 20.53], [-8.89, -9.9, 20.555], [-4.738, -5.953, 20.537], [-6.386, -1.219, 20.539], [-6.373, -9.104, 20.539], [-2.232, -5.167, 20.538], [-11.367, -10.674, 20.547], [-7.209, -6.726, 20.532], [-3.064, -2.783, 20.534], [-8.039, -8.303, 22.278], [-3.903, -4.377, 22.261], [-8.07, -0.416, 22.269], [-1.429, -3.596, 22.265], [-9.732, -11.468, 22.283], [-5.564, -7.52, 22.291], [-8.892, -5.961, 22.287], [-4.737, -2.011, 22.27], [-4.728, -9.891, 22.286], [-6.394, -5.173, 22.269], [-2.219, -1.215, 22.264], [-10.528, -9.101, 22.302], [-7.25, -2.787, 22.258], [-7.193, -10.66, 22.284], [-3.054, -6.735, 22.297]]}, "structure_relaxed_in_r2scan": {"lattice_angstrom": [[-8.308, 0.0, 0.0], [-4.154, -11.84, 0.0], [3.432, -1.627, 39.146]], "species": ["Ni", "Mo", "Ni", "Ni", "Ni", "Ni", "Ni", "Ni", "Mo", "Ni", "Ni", "Ni", "Mo", "Ni", "Ni", "Mo", "Ni", "Mo", "Ni", "Mo", "Ni", "Ni", "Ni", "Ni", "Ni", "Ni", "Ni", "Ni", "Ni", "Ni", "As", "As", "As", "As", "Ga", "Ga", "As", "Ga", "Ga", "As", "As", "As", "In", "As", "In", "In", "In", "Ga", "Ga", "Ga", "As", "Ga", "As", "As", "As", "As", "In", "As", "In", "As", "In", "As", "In", "Ga", "As", "Ga", "As", "Ga", "As", "Ga", "As", "As", "In", "As", "In", "As", "In", "As", "In", "Ga", "As", "Ga", "As", "Ga", "As", "Ga", "As", "As", "In", "As", "In", "As", "In", "As", "In", "Ga", "As", "Ga", "As", "Ga", "As", "Ga", "As", "As", "As", "As", "As", "In", "In", "In", "In", "Ga", "Ga", "As", "As", "As", "Ga", "As", "Ga", "In", "In", "As", "In", "In", "Ni", "As", "As", "As", "As", "Ni", "Ni", "Ni", "Ni", "Ni", "Ni", "Ni", "Ni", "Ni", "Mo", "Ni", "Ni", "Mo", "Ni", "Mo", "Ni", "Ni", "Ni", "Mo", "Ni", "Ni", "Ni", "Mo", "Ni", "Mo", "Ni", "Ni", "Ni", "Ni", "Ni", "Mo", "Mo", "Mo", "Ni", "Ni", "Ni", "Ni", "Ni", "Ni", "Ni", "Ni", "Ni", "Ni", "Ni", "Ni", "Mo", "Mo", "Mo", "Ni", "Ni", "Ni", "Ni", "Ni", "Ni", "Ni", "Ni", "Ni", "Ni", "Ni", "Ni", "Mo", "Mo", "Mo", "Ni", "Ni", "Ni", "Ni", "Ni", "Ni", "Ni", "Ni", "Ni", "Ni", "Ni", "Ni", "Mo", "Mo", "Mo", "Ni", "Ni", "Ni", "Ni", "Ni", "Ni", "Ni", "Ni", "Ni", "Ni", "Ni", "Ni"], "cartesian_positions_angstrom": [[-9.055, -1.95, -15.173], [-11.455, -10.62, -15.179], [-5.701, -11.433, -15.159], [-6.474, -1.159, -15.124], [-3.996, -8.248, -15.135], [-4.058, -0.415, -15.114], [-8.159, -4.318, -15.097], [-6.524, -9.022, -15.104], [-3.18, -2.744, -15.124], [-5.639, -3.573, -15.093], [-2.356, -5.1, -15.082], [-9.764, -7.47, -15.09], [-7.327, -6.662, -15.102], [-8.977, -9.848, -15.094], [-4.813, -5.9, -15.048], [-7.338, -2.717, -13.509], [-8.229, -0.396, -13.512], [-3.115, -6.717, -13.431], [-4.852, -9.806, -13.477], [-7.308, -10.691, -13.457], [-9.039, -5.836, -13.357], [-2.351, -1.145, -13.344], [-4.848, -1.963, -13.357], [-10.661, -9.031, -13.38], [-1.463, -3.455, -13.36], [-5.628, -7.462, -13.295], [-6.508, -5.114, -13.246], [-9.855, -11.478, -13.28], [-8.154, -8.29, -13.251], [-3.947, -4.293, -13.228], [-11.745, -10.732, -11.945], [-6.286, -9.116, -11.803], [-5.712, -3.442, -11.758], [-9.192, -9.808, -11.756], [-0.696, -1.651, -11.71], [-7.636, -6.522, -11.685], [-2.178, -4.859, -11.712], [-3.886, -0.664, -11.601], [-4.815, -6.047, -11.549], [-4.128, -7.131, -9.362], [-8.237, -7.099, -9.314], [-8.495, -1.576, -9.291], [-10.3, -8.761, -9.468], [-4.064, -1.384, -9.254], [-2.208, -3.305, -9.392], [-6.225, -2.833, -9.241], [-6.191, -8.712, -9.166], [-8.342, -0.035, -7.312], [-4.157, 0.035, -7.256], [-4.147, -5.938, -7.222], [-10.414, -10.449, -7.39], [-8.272, -5.86, -7.214], [-6.226, -10.48, -7.279], [-6.189, -4.548, -7.271], [-2.089, -4.628, -7.182], [-8.308, -7.283, -5.193], [-10.385, -8.88, -5.193], [-4.154, -7.283, -5.193], [-6.231, -8.88, -5.193], [-4.154, -1.363, -5.193], [-6.231, -2.96, -5.193], [-8.308, -1.363, -5.193], [-2.077, -2.96, -5.193], [-8.308, -5.92, -3.116], [-10.385, -10.478, -3.116], [-4.154, -5.92, -3.116], [-6.231, -10.478, -3.116], [-4.154, 0.0, -3.116], [-6.231, -4.557, -3.116], [-8.308, 0.0, -3.116], [-2.077, -4.557, -3.116], [-8.308, -7.283, -1.038], [-10.385, -8.88, -1.038], [-4.154, -7.283, -1.038], [-6.231, -8.88, -1.038], [-4.154, -1.363, -1.038], [-6.231, -2.96, -1.038], [-8.308, -1.363, -1.038], [-2.077, -2.96, -1.038], [-8.308, -5.92, 1.038], [-10.385, -10.478, 1.038], [-4.154, -5.92, 1.038], [-6.231, -10.478, 1.038], [-4.154, 0.0, 1.038], [-6.231, -4.557, 1.038], [-8.308, 0.0, 1.038], [-2.077, -4.557, 1.038], [-8.308, -7.283, 3.116], [-10.385, -8.88, 3.116], [-4.154, -7.283, 3.116], [-6.231, -8.88, 3.116], [-4.154, -1.363, 3.116], [-6.231, -2.96, 3.116], [-8.308, -1.363, 3.116], [-2.077, -2.96, 3.116], [-8.308, -5.92, 5.193], [-10.385, -10.478, 5.193], [-4.154, -5.92, 5.193], [-6.231, -10.478, 5.193], [-4.154, 0.0, 5.193], [-6.231, -4.557, 5.193], [-8.308, 0.0, 5.193], [-2.077, -4.557, 5.193], [-4.204, -1.463, 7.152], [-8.33, -7.288, 7.287], [-8.252, -1.29, 7.338], [-4.158, -7.234, 7.323], [-2.008, -2.85, 7.174], [-10.424, -8.849, 7.24], [-6.228, -8.836, 7.274], [-6.29, -3.023, 7.284], [-4.192, -0.173, 9.201], [-8.353, -5.804, 9.285], [-2.07, -4.427, 9.198], [-6.313, -10.586, 9.267], [-10.315, -10.466, 9.306], [-8.282, 0.099, 9.479], [-6.181, -4.638, 9.317], [-3.995, -6.056, 9.596], [-6.684, -3.138, 11.405], [-1.501, -3.273, 11.465], [-4.376, -1.365, 11.498], [-10.439, -9.151, 11.562], [-7.119, -10.258, 11.692], [-3.315, -6.762, 11.8], [-8.875, -6.216, 11.862], [-5.643, -7.56, 11.926], [-8.147, -0.261, 12.109], [-4.069, -4.552, 12.245], [-6.331, -1.24, 13.34], [-3.106, -2.715, 13.412], [-7.259, -6.764, 13.525], [-8.885, -2.006, 13.501], [-2.211, -5.172, 13.536], [-9.745, -7.533, 13.552], [-11.292, -10.634, 13.565], [-8.875, -9.871, 13.586], [-5.594, -11.397, 13.588], [-8.049, -4.389, 13.614], [-6.33, -9.044, 13.695], [-5.633, -3.628, 13.664], [-3.88, -0.333, 13.669], [-4.846, -6.072, 13.718], [-3.901, -8.364, 13.707], [-1.415, -3.556, 15.247], [-2.247, -1.219, 15.266], [-4.763, -1.986, 15.244], [-8.025, -0.436, 15.293], [-7.233, -2.761, 15.286], [-9.722, -11.47, 15.284], [-8.912, -5.948, 15.315], [-3.876, -4.352, 15.321], [-3.058, -6.75, 15.319], [-8.072, -8.298, 15.36], [-10.503, -9.119, 15.336], [-6.455, -5.192, 15.354], [-7.187, -10.635, 15.353], [-4.726, -9.928, 15.375], [-5.594, -7.544, 15.421], [-3.884, -8.319, 17.092], [-8.068, -4.354, 17.058], [-3.897, -0.426, 17.06], [-5.557, -3.563, 17.032], [-5.552, -11.488, 17.066], [-9.721, -7.514, 17.078], [-4.717, -5.931, 17.048], [-8.887, -1.999, 17.032], [-8.89, -9.905, 17.073], [-2.232, -5.15, 17.05], [-6.386, -1.219, 17.05], [-6.4, -9.125, 17.111], [-3.064, -2.774, 17.036], [-11.364, -10.696, 17.066], [-7.24, -6.735, 17.094], [-8.051, -0.429, 18.805], [-8.059, -8.318, 18.822], [-3.903, -4.362, 18.795], [-5.548, -7.51, 18.8], [-1.416, -3.562, 18.794], [-9.716, -11.47, 18.808], [-4.73, -9.897, 18.811], [-8.901, -5.94, 18.801], [-4.738, -2.002, 18.796], [-10.541, -9.118, 18.815], [-6.389, -5.153, 18.788], [-2.239, -1.222, 18.797], [-3.056, -6.727, 18.805], [-7.216, -2.787, 18.794], [-7.222, -10.697, 18.809], [-8.062, -4.372, 20.533], [-3.902, -0.423, 20.544], [-3.896, -8.312, 20.546], [-5.563, -11.463, 20.537], [-9.714, -7.516, 20.556], [-5.564, -3.57, 20.547], [-8.898, -2.004, 20.539], [-8.886, -9.893, 20.561], [-4.735, -5.947, 20.543], [-6.392, -1.221, 20.549], [-6.389, -9.107, 20.54], [-2.244, -5.167, 20.545], [-11.363, -10.684, 20.556], [-7.216, -6.729, 20.536], [-3.067, -2.794, 20.542], [-8.036, -8.303, 22.287], [-3.905, -4.377, 22.276], [-8.066, -0.414, 22.268], [-1.417, -3.592, 22.279], [-9.711, -11.458, 22.294], [-5.558, -7.516, 22.292], [-8.894, -5.957, 22.291], [-4.727, -2.002, 22.287], [-4.731, -9.884, 22.291], [-6.406, -5.178, 22.281], [-2.225, -1.218, 22.272], [-10.544, -9.092, 22.304], [-7.255, -2.797, 22.271], [-7.189, -10.67, 22.287], [-3.062, -6.738, 22.303]]}}], "notes_on_the_results": {"notes": ["at electron barriers under 0.17 eV the Fermi level is inside r²SCAN's own conduction band, whose electrons may hold the barrier up", "the search could add or remove atoms at the chemical potentials given, as if from a reservoir, and the interface energy includes what that gained; had the two crystals been their only source, with pure elements left over or the alloy's proportions shifted, the same cells would give 0.82 J/m², or less if those elements reacted in turn", "the calculated gap is 0.2 to 0.4 eV narrower than the measured one"]}, "run_times": ["structure search with the learned potential PET-MAD, 8 runs (174 to 239 atoms): 731 to 1,439 s each on 16 vCPUs (AMD EPYC, Intel Xeon).", "r²SCAN relaxation in our DFT code, 3 runs (217 to 239 atoms): 242 to 279 s each on 60 vCPUs (AMD EPYC).", "r²SCAN single point in our DFT code (239 atoms): 1,420 s on 60 vCPUs (AMD EPYC).", "r²SCAN single point in our DFT code, 2 runs (217 to 219 atoms): 245 to 373 s each on 60 vCPUs (AMD EPYC, Intel Xeon)."]}